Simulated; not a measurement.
{"formula": "MgCd3O4", "space_group": "Pmmm", "property": "point defect", "of": {"defect": "Cd on Mg's site"}, "method": {"name": "DD-RSH-CAM supercell at one k-point, with the atoms held where r²SCAN left them after a search in PBEsol, and corrected for its size", "program": "VASP 6.6.1, with our DFT code for the band gap and the permittivities, and pydefect 0.10.1 for the correction"}, "notes": ["Charges from +2 to −2 were calculated, in a supercell of 80 atoms whose images lie 10.3 Å apart. There, at one mean-value k-point, away from Γ, VASP relaxed 16 defect structures with PBEsol, and then, with r²SCAN, the best at each charge that the defect held. A relaxation stops, often at its first step in the second functional, once it is predicted to gain under 4 meV more in the first or 8 meV in the second, and that gain is counted. One that runs out of steps may have up to 50 meV left. The size correction (after Kumagai and Oba) uses a static permittivity of 17 to 71 by axis.", "An electron that might trap itself beside it wasn't sought. This Cd has no valence electron left to give once the defect's charge is 0, so at +2 the further holes are on the host's atoms. Only the nearest neighbours are listed, so longer bonds may be left out.", "In our tests on nine oxides of Zn, Cd or main-group metals, DD-RSH-CAM's gap was always wider than the measured one, by 0.7 eV on average. So this gap may be too wide, and levels may lie nearer one edge or both than is given.", "The remaining notes are on the crystal's structure and ground state.", "The gap of an oxide of Zn, Cd, In or tetravalent Sn in r²SCAN is often half the real one."], "caution": "Some of these results are doubtful; see the notes after them.", "structure": {"cell": {"a": 3.233, "b": 4.614, "c": 6.56}, "sites": [["Mg", "1a", 0, 0, 0], ["Cd", "1c", 0, 0, 0.5], ["Cd", "2t", 0.5, 0.5, 0.2448], ["O", "1e", 0, 0.5, 0], ["O", "1g", 0, 0.5, 0.5], ["O", "2s", 0.5, 0, 0.2247]], "relaxed_in": "r²SCAN", "starting_structure": "a calculated one from the Open Quantum Materials Database"}, "values": {"host_band_gap_eV": 2.08, "stable_charges": [2, 0], "further_charges_may_be_stable": true, "transition_levels": [{"charges": "+2/0", "above_valence_band_eV": 0.02, "below_conduction_band_eV": 2.06}]}, "ground_state": {"method": "r²SCAN", "program": "our DFT code", "energy_above_hull_meV_per_atom": 66, "magnetic_order": "none"}, "notes_on_the_results": {"notes": ["VASP then ran DD-RSH-CAM on two of the defect's structures and on the perfect cell, with the atoms held. Those are the states that were stable in r²SCAN or might become so, and the hybrid hasn't tested any other charge. The valence-band top is the perfect cell's highest level, moved by r²SCAN's step from its k-point to the true top, and the gap of 2.1 eV is DD-RSH-CAM's by our DFT code. DD-RSH-CAM's share of exact exchange falls from 100% at short range to 20% at long range, which is the inverse of the crystal's electronic permittivity, and is half way between at 0.3 Å.", "As the Fermi level rises through the gap, the defect's charge goes from +2 to 0. (+2/0) lies 0.02 eV above the valence-band top and 2.06 eV below the conduction-band bottom. It takes more than one electron at once, and there the charge +1 lies at most 0.02 eV higher (which is what a free hole adds to the charge of 0), so the size of any negative U isn't known. No negative state was found to be stable in the gap.", "Counting from the valence-band top, the study from r²SCAN's energies, in HSE06's gap of 1.3 eV, has no level in the gap.", "At a charge of 0, it has 6 O at 2.32 to 2.46 Å, where Mg had 6 O at 2.19 to 2.31 Å. At a charge of +2, it has 6 O at 2.21 to 2.45 Å, where Mg had 6 O at 2.19 to 2.31 Å, and lies 0.3 Å off the site, and 2 O atoms have moved 0.7 Å off their sites, and two O have formed a bond of 1.58 Å.", "At a charge of +2, DD-RSH-CAM leaves a force of 1.3 eV/Å, net of any in the perfect cell, on an atom, so that state might gain up to some tenths of an eV by relaxing.", "That near the valence-band top, and at so high a charge, (+2/0) may not lie in the gap at all, given the error of the correction for the cell's size.", "Another form of this crystal is 5 meV per atom lower, so this one may be unstable to a distortion that this supercell can't hold."], "on_the_method": {"known_error": "This sort of defect wasn't checked systematically, but donors' levels deeper than 0.1 eV were 0.4 eV from measured ones on average, and anion vacancies' 0.2 eV."}}, "run_times": {"this_property": ["Our DFT code, r²SCAN DFPT permittivity and Born charges with their ground state (8 atoms, 360 k-points, further k-points of its own for the field's response): 49 s on 16 vCPUs (AMD EPYC).", "Our DFT code, RPA@r²SCAN dielectric matrix at one q-point with its ground state (8 atoms, 4 k-points, 879 empty bands, 150 eV screening cutoff): 6 s on 4 vCPUs (AMD EPYC).", "Our DFT code, DD-RSH-CAM single point (8 atoms, 144 k-points): 59 s on 16 vCPUs (Intel Xeon).", "Our DFT code, DD-RSH-CAM's screened stand-in single point with band energies (8 atoms, 144 k-points, bands at 3 k-points): 2.4 min on 16 vCPUs (Intel Xeon).", "Our DFT code, r²SCAN single point (8 atoms, 96 k-points): 7 s on 4 vCPUs (Intel Xeon).", "Our DFT code, HSE06 single point with band energies (8 atoms, 144 k-points, bands at 3 k-points): 56 s on 16 vCPUs (Intel Xeon).", "Our DFT code, r²SCAN single point with band energies (8 atoms, 250 k-points, bands at 4 k-points): 12 s on 4 vCPUs (Intel Xeon).", "Our DFT code, r²SCAN DFPT Γ-point phonons, permittivity and Born charges with their ground state (8 atoms, 360 k-points, further k-points of its own for the field's response): 77 s on 16 vCPUs (Intel Xeon).", "Our DFT code, r²SCAN DFPT Γ-point phonons with their ground state (8 atoms, 1,540 k-points): 74 s on 16 vCPUs (Intel Xeon).", "pydefect, finite-size charge corrections, 18 runs: 2 to 3 s each on 4 vCPUs (AMD EPYC), summing to 46 s.", "Its runs, timed or not, include those on the perfect crystal, and the semilocal search for the defect's structures."]}}